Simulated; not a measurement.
{"formula": "SrCu2GeS4", "space_group": "P3_221", "property": "point defect", "of": {"defect": "S vacancy", "site": ["S", "6c", 0.0371, 0.5277, 0.948]}, "method": {"name": "HSE06 supercell at one k-point, with the atoms held where r²SCAN left them after a search in PBEsol, and corrected for its size", "program": "VASP 6.6.1, with our DFT code for the band gap and the permittivities, and pydefect 0.10.1 for the correction", "known_error": "Seven anion vacancies' levels were 0.5 eV from measured ones on average."}, "notes": ["The remaining notes are on the crystal's structure and ground state.", "r²SCAN puts Cu's and Ag's filled d levels too high, so such a compound's gap is typically 0.6 to 1.1 eV too narrow, and can close."], "caution": "Some of these results are doubtful; see the notes after them.", "values": {"host_band_gap_eV": 2.39, "stable_charges": null, "transition_levels": [{"charges": "+1/0", "above_valence_band_eV": null, "below_conduction_band_eV": null}]}, "structure": {"cell": {"a": 6.138, "c": 15.208}, "sites": [["Sr", "3a", 0.4454, 0, "2/3"], ["Cu", "6c", 0.0752, 0.4237, 0.5782], ["Ge", "3b", 0.2854, 0, "1/6"], ["S", "6c", 0.0371, 0.5277, 0.948], ["S", "6c", 0.1022, 0.7674, 0.5022]], "relaxed_in": "r²SCAN", "starting_structure": "a measured one from the Crystallography Open Database"}, "ground_state": {"method": "r²SCAN", "program": "our DFT code", "energy_above_hull_meV_per_atom": 0, "magnetic_order": "none"}, "notes_on_the_results": {"notes": ["Charges from +2 to 0 were calculated, in a supercell of 72 atoms whose images lie 10.6 Å apart. There, at one mean-value k-point, away from Γ, VASP relaxed nine defect structures with PBEsol, and then, with r²SCAN, the best at each charge that the defect held. A relaxation stops, often at its first step in the second functional, once it is predicted to gain under 4 meV more in the first or 8 meV in the second, and that gain is counted. One that runs out of steps may have up to 50 meV left. The size correction (after Kumagai and Oba) uses a static permittivity of 10.7 to 11.0 by axis. Of three sites it is on the one that is lowest at a charge of +2, by 0.10 and 0.12 eV in PBEsol. Its other charges were started only there, and on another site its levels may differ. Of the four sites that S has, only three were calculated.", "VASP then ran HSE06 on two of the defect's structures and on the perfect cell, with the atoms held. Those are the states that were stable in r²SCAN or might become so, and the hybrid hasn't tested any other charge. The valence-band top is the perfect cell's highest level, moved by r²SCAN's step from its k-point to the true top, and the gap of 2.4 eV is HSE06's by our DFT code.", "A carrier is widely spread in the hybrid. In so small a cell its exchange with itself and the size correction then make its level too deep, so that isn't settled.", "As the Fermi level rises through the gap, the defect's charge seems to go from +1 to 0. (+1/0) isn't settled, and came out 0.04 eV above the valence-band top and 2.34 eV below the conduction-band bottom. No negative state was found to be stable in the gap.", "Counting from the valence-band top, the study from r²SCAN's energies, in the same gap, has no level in the gap.", "At a charge of +1, with one unpaired electron and 61% of the atoms' spin on four Cu, one Ge and two S, its nearest Ge (at first 2.23 Å away) moves about 0.4 Å inwards, and its 2 nearest Cu (at first 2.29 to 2.34 Å away) move about 0.45 Å outwards. At a charge of 0, its nearest Ge (at first 2.23 Å away) moves about 0.45 Å inwards, and its 2 nearest Cu (at first 2.29 to 2.34 Å away) move about 0.45 Å outwards.", "At a charge of +1, HSE06 leaves a force of 1.0 eV/Å, net of any in the perfect cell, on an atom, so that state might gain up to some tenths of an eV by relaxing. At a charge of +1 a carrier has a wide orbital, which in so small a cell gains up to 0.09 eV too much by exchange with itself, so it may be bound that much less.", "No run was made at a negative charge, since the search stops where PBEsol shows no level of the defect's own for more electrons, so such a state isn't ruled out.", "The study in r²SCAN has these doubts, which the hybrid hasn't tested. A separate search, for the crystal's doping limits, found this defect lower, with a formation energy at the valence-band top of 5.35 eV at a charge of −2 and 7.86 eV at −3, though perhaps on another site. So a stable charge or a level may be missing or wrong here.", "The remaining notes are on the crystal's structure and ground state.", "The crystal's relaxation began in space group P3_2 with 24 atoms in the primitive cell, and ended within 0.03 Å of the higher symmetry of space group P3_221.", "An estimate puts this formula's other structure higher. It rests on a stored DFT result in ABINIT's r²SCAN, shifted by a fit to the scale of our DFT code's r²SCAN. Only the shift depends on a structure that a learned potential relaxed."]}, "run_times": {"this_property": ["Our DFT code, r²SCAN single point, 2 runs (24 atoms): 23 s (72 k-points) and 28 s (32 k-points) on 4 vCPUs.", "Our DFT code, HSE06 single point with band energies (24 atoms, 32 k-points, bands at 4 k-points): 4.4 min on 16 vCPUs (AMD EPYC).", "Our DFT code, r²SCAN single point with band energies (24 atoms, 50 k-points, bands at 4 k-points): 16 s on 16 vCPUs (AMD EPYC).", "Our DFT code, r²SCAN DFPT Γ-point phonons, permittivity and Born charges with their ground state (24 atoms, 36 k-points, further k-points of its own for the field's response): 4.0 min on 16 vCPUs (Intel Xeon).", "pydefect, finite-size charge corrections, 9 runs: 2 to 5 s each on 4 vCPUs, summing to 25 s.", "Its runs, timed or not, include those on the perfect crystal, and the semilocal search for the defect's structures."]}}